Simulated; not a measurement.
{"material": "amorphous Sn₈₀In₁₄Si₆ oxide", "nominal_atomic_percent": {"In": 4.78, "O": 65.87, "Si": 2.05, "Sn": 27.3}, "how_its_cells_were_made": "The learned potential PET-MAD-S 1.6 cooled 6 melts of about 100 atoms (starting temperature 3500 to 3700 K) at 77 to 81 K/ps, with its pressure corrected to DFT's, to 45% of their starting temperature, and then to 300 K in a few ps. VASP, in r²SCAN+rVV10 without spin, then relaxed each glass's atoms and volume at 0 K. Springs kept the hot anions from pairing. So fast a quench leaves more disorder than a real glass has, and the composition may really crystallise or unmix.", "cell": "Number 4 of 6. One cell's values scatter about the glass's.", "atoms_in_the_cell": {"In": 6, "O": 67, "Si": 2, "Sn": 27}, "structure": {"method": "A learned potential's quench, last relaxed in r²SCAN+rVV10 by our DFT code.", "cubic_cell_side_angstrom": 10.966, "positions_angstrom": {"In": [[10.61, 5.48, 2.11], [5.22, 9.29, 0.72], [3.66, 6.22, 8.22], [10.36, 8.44, 4.73], [10.81, 5.08, 5.37], [7.17, 9.55, 3.83]], "O": [[0.75, 6.46, 3.83], [4.58, 2.4, 10.07], [2.71, 8.21, 3.55], [8.57, 4.87, 8.73], [1.09, 3.65, 10.35], [2.45, 4.11, 7.93], [10.24, 1.14, 0.8], [0.79, 3.69, 2.25], [0.49, 5.69, 8.84], [7.0, 3.08, 0.07], [3.25, 3.12, 1.31], [9.43, 5.31, 3.79], [3.42, 2.34, 4.26], [6.32, 0.1, 5.07], [8.54, 1.7, 9.47], [7.46, 8.86, 5.9], [4.96, 5.82, 6.69], [8.89, 9.38, 10.87], [5.46, 4.99, 1.14], [8.36, 0.39, 2.69], [6.75, 7.23, 8.01], [1.54, 1.26, 6.81], [6.87, 9.11, 1.84], [7.87, 6.78, 10.61], [3.3, 5.62, 3.3], [5.68, 7.8, 4.09], [4.56, 2.3, 6.54], [5.3, 5.05, 9.24], [4.12, 10.51, 10.31], [8.01, 3.51, 2.45], [4.35, 7.48, 1.33], [1.67, 4.07, 5.1], [0.31, 0.02, 9.16], [6.3, 9.19, 9.88], [8.91, 8.42, 3.29], [10.2, 7.08, 0.82], [2.33, 1.12, 10.8], [6.16, 0.3, 8.04], [9.73, 7.59, 8.8], [3.98, 7.95, 9.46], [9.5, 4.57, 0.44], [8.62, 10.01, 8.3], [6.27, 0.69, 0.3], [0.69, 9.45, 6.46], [4.13, 10.63, 2.07], [4.74, 8.83, 6.71], [9.26, 3.89, 5.98], [10.75, 1.64, 4.42], [7.41, 6.38, 2.16], [2.89, 5.62, 10.19], [0.34, 9.74, 3.26], [2.99, 10.26, 8.03], [5.49, 1.84, 2.6], [10.5, 6.97, 6.21], [7.17, 2.58, 5.01], [6.93, 3.09, 7.88], [2.85, 10.57, 4.74], [10.97, 3.21, 8.02], [9.4, 10.31, 5.3], [2.33, 7.4, 6.95], [2.1, 9.32, 0.79], [7.43, 5.76, 5.98], [1.33, 8.32, 9.55], [1.69, 6.54, 1.53], [9.16, 1.23, 6.96], [5.87, 4.8, 3.9], [1.44, 0.99, 2.35]], "Si": [[1.06, 4.11, 8.81], [2.14, 6.8, 3.07]], "Sn": [[4.21, 1.23, 0.8], [2.68, 2.76, 6.31], [7.51, 4.8, 0.92], [9.01, 3.06, 7.78], [6.11, 7.38, 6.0], [8.48, 7.99, 1.4], [1.02, 2.26, 0.77], [2.02, 10.3, 9.88], [2.33, 10.09, 2.82], [5.38, 1.9, 4.72], [7.28, 1.79, 1.75], [6.69, 5.15, 7.82], [7.77, 4.37, 4.46], [0.51, 7.72, 7.79], [7.92, 8.34, 9.19], [9.75, 5.98, 10.0], [10.37, 0.53, 2.86], [6.47, 1.82, 9.44], [4.86, 9.66, 8.58], [9.53, 0.06, 9.97], [2.67, 7.48, 0.04], [2.78, 9.31, 6.22], [5.36, 6.32, 2.75], [2.54, 3.72, 3.23], [10.86, 0.54, 6.07], [4.24, 4.27, 10.74], [7.72, 10.77, 6.61]]}}, "density": {"method": "The volume that VASP's r²SCAN+rVV10 gave after the learned potential's quench.", "known_error": "It was 4% from the measured density (root mean square) in 45 oxide glasses and dense films.", "g_per_cm3": 6.32}, "thermal_conductivity": {"method": "Calculated by the harmonic theory of Allen and Feldman, in r²SCAN+rVV10 without spin, by our plane-wave PAW DFT code. That relaxed the cell's atoms again at its volume, to 0.003 eV/Å, and found its force constants by perturbation theory, at 500 eV and Γ. They were interpolated to 4×4×4 wavevectors, with the long-ranged forces of the Born charges. A mode's diffusivity sums its couplings to the others by the heat flux, and we gave that sum's delta function a Gaussian's standard deviation of 1.1 meV, which is four spacings of the lower half of the modes. The modes have Bose–Einstein statistics, and the structure is frozen at every temperature. Anharmonicity, the long free paths of sound waves, any electrons' heat and a film's interfaces are left out.", "known_error": "It usually reads low, and it failed its check on films. For about 55 bulk oxide glasses at room temperature, it gave a median 0.8 of the measured value, and 0.65 to 1.1 for eight in ten. About a quarter of those were measured as diffusivities, which we multiplied by our own heat capacities. For 19 oxide and nitride films the median was 0.8 too, but that range was 0.5 to 1.6, and it predicted the changes between one laboratory's films no better than assuming none. In–Zn and In–Ga–Zn oxides read 0.45 to 0.75, and no oxide of Hf or Zr could be checked. Other temperatures are nearly unchecked, and the cold values can be much lower still, as Si₃N₄'s was at 100 K.", "at_300_k_w_per_m_k": 0.733, "along_x_y_and_z_at_300_k_w_per_m_k": [0.754, 0.66, 0.785], "by_temperature_w_per_m_k": {"100 K": 0.405, "150 K": 0.537, "200 K": 0.627, "250 K": 0.69, "300 K": 0.733, "400 K": 0.786, "500 K": 0.815, "600 K": 0.832}}, "dielectric_response": {"method": "Perturbation theory in r²SCAN+rVV10 by our DFT code, on a shifted 2×2×2 mesh, with the ions' part from the harmonic modes at Γ. One soft mode can dominate that part in a cell.", "known_error": "These weren't themselves checked against measurements. In 356 oxide cells both constants were a median 2% above those of a method in VASP, whose static constant erred by about 25% against measured oxides. That one was 1.6 to 1.8 times too high for five of nine films with much La or Zr, and only 0.4 to 0.6 of the four highest measured constants, those of Nb₂O₅, SrTa₂O₆, LaLuO₃ and a bismuth borate.", "electronic_dielectric_constant": 4.18, "static_dielectric_constant": 12.9, "mean_born_charges_e": {"In": 3.37, "O": -2.04, "Si": 3.41, "Sn": 4.05}}, "run_times": ["r²SCAN+rVV10 relaxation, perturbation theory with a field and Allen–Feldman sums in our DFT code (102 atoms): 849 s on 16 vCPUs (AMD EPYC)."]}